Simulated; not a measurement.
{"formula": "SrHfO3", "space_group": "Pnma", "property": "relaxed structure and ground state", "method": {"name": "PBEsol", "program": "VASP 6.6.1", "in_general": "The crystal is relaxed with density functional theory in VASP, a plane-wave PAW code, using PBEsol, a GGA functional, with spin. DFT starts from a learned potential's guess (PET-MAD or PET-OMat) where that lies near the starting structure, and from the starting structure too where the guess goes far. A few collinear magnetic orders are tried wherever a moment survives, and the relaxation keeps the starting symmetry unless such an order lowers it. All this is at 0 K, for perfectly ordered crystals, without zero-point energy, spin–orbit coupling, a Hubbard U or long-range dispersion forces. VASP gives the energies, forces and stresses, and our own optimiser moves the atoms and the cell, with the stress corrected for the finite cutoff."}, "structure": {"cell": {"a": 5.782, "b": 8.132, "c": 5.741}, "sites": [["Sr", "4c", 0.0297, 0.25, 0.4935], ["Hf", "4a", 0, 0, 0], ["O", "4c", 0.4824, 0.25, 0.5732], ["O", "8d", 0.2155, 0.5386, 0.7154]], "relaxed_in": "PBEsol", "starting_structure": "a calculated one from the Materials Project", "before_relaxation": {"space_group": "Pnma", "cell": {"a": 5.777, "b": 8.141, "c": 5.761}, "sites": [["Sr", "4c", 0.0244, 0.25, 0.4948], ["Hf", "4a", 0, 0, 0], ["O", "4c", 0.4866, 0.25, 0.5663], ["O", "8d", 0.2193, 0.5348, 0.7193]]}}, "values": {"volume_Å3_per_atom": 13.5, "density_g_per_cm3": 7.73, "formation_energy_eV_per_atom": -3.44, "band_gap_eV": 4.18, "least_direct_gap_eV": 4.18, "magnetic_order": "none"}, "notes_on_the_results": {"notes": ["Relaxed SrHfO₃: space group Pnma, 20 atoms in the primitive cell, 13.50 Å³ per atom, 7.73 g/cm³", "Neighbours: Sr has 10 O at 2.50 to 3.26 Å [2 more O at 3.41 Å]. Hf has 6 O at 2.08 Å [HfO₆ octahedron]. O1 has 2 Hf at 2.08 Å (156° apart) and 4 Sr (2 at 2.50 to 2.66 and 2 at 3.20 to 3.26 Å). O2 has 2 Hf at 2.08 Å (157° apart) and 3 Sr (1 at 2.53, 1 at 2.77 and 1 at 2.88 Å). The shortest Sr–Hf distance is 3.40 Å.", "Formation energy: −3.440 eV per atom, from fcc Sr (space group Fm-3m), hcp Hf (space group P6_3/mmc) and O₂ molecules.", "Magnetism: no moments survive from a start with parallel spins.", "Band gap (PBEsol): 4.18 eV, direct, at Γ."]}, "run_times": {"this_calculation": ["VASP, PBEsol single point, 2 runs (20 atoms): 76 s (24 k-points, spin-polarised, light settings) and 93 s (72 k-points) on 32 vCPUs.", "The learned potential PET-OMat, finite-difference Hessian to precondition DFT's relaxation (20 atoms): 8 s on 4 vCPUs (Intel Xeon).", "VASP, PBEsol relaxation (20 atoms, 24 k-points, 3 steps): 2.0 min on 32 vCPUs (Intel Xeon).", "VASP, PBEsol single point with band energies (20 atoms, 36 k-points, bands at 83 k-points): 4.2 min on 32 vCPUs (Intel Xeon).", "Together these used 4.8 vCPU-hours."]}}